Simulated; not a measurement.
{"formula": "Sr4ZnRe2O12", "space_group": "R-3m", "property": "band gap under pressure", "method": {"name": "r²SCAN, from cells of slightly less and more volume with the shape and atoms relaxed, at 0 K", "program": "dft", "known_error": "In our tests of r²SCAN on nine mostly stiff crystals without moments, the gap's dE/d ln V was on average 1.0 eV from the measured one and its dE/dP 7 meV per GPa, though a soft crystal's error per GPa can be many times that."}, "notes": ["The slopes leave out spin–orbit coupling, which can change them.", "The remaining notes are on the crystal's structure and ground state.", "The gap of an oxide of Zn, Cd, In or tetravalent Sn in r²SCAN is often half the real one."], "caution": "Some of these results are doubtful; see the notes after them.", "values": {"gap_slope_with_pressure_meV_per_GPa": 4.0, "gap_slope_with_log_volume_eV": -0.49, "least_direct_gap_slope_with_log_volume_eV": -0.41, "hydrostatic_bulk_modulus_GPa": 121}, "structure": {"cell": {"a": 5.545, "c": 26.838}, "sites": [["Sr", "6c", 0, 0, 0.1318], ["Sr", "6c", 0, 0, 0.2922], ["Zn", "3a", 0, 0, 0], ["Re", "6c", 0, 0, 0.4213], ["O", "18h", 0.1582, 0.8418, 0.6227], ["O", "18h", 0.1622, 0.8378, 0.4566]], "relaxed_in": "r²SCAN", "starting_structure": "a calculated one from the Materials Cloud three-dimensional crystals database, as copied in the data set Massive Atomic Diversity"}, "ground_state": {"method": "r²SCAN", "program": "dft", "energy_above_hull_meV_per_atom": 7, "band_gap_eV": 2.32, "band_gap_with_spin_orbit_eV": 2.27, "magnetic_order": "none"}, "notes_on_the_results": {"notes": ["With 2% less and more volume (steps of 0.02 in ln V), and the shape and atoms relaxed, the pressure changes by +2.55 and −2.30 GPa, which is a bulk modulus of 121 GPa. Each 1% of volume changes a by 0.31% and c by 0.38%.", "The r²SCAN gap changes by +8 meV when squeezed and by −12 meV when stretched, so dE/d ln V is −0.49 eV and dE/dP is 4.0 meV per GPa.", "The least direct gap changes by +7 meV when squeezed and by −10 meV when stretched, so its dE/d ln V is −0.41 eV and its dE/dP is 3.4 meV per GPa.", "Its elastic constants didn't settle whether the structure is mechanically stable, and these results are for it with its symmetry kept.", "A slope of under 1 eV in the volume is within the method's error, so even its sign is unsure."]}, "run_times": {"this_property": ["r²SCAN relaxation in a fixed cell, 5 runs (19 atoms, 196 k-points): from 9 s (1 step) to 19 s (6 steps) on 16 vCPUs (AMD EPYC), summing to 68 s.", "r²SCAN single point with band energies, 3 runs (19 atoms): from 19 s (49 k-points, bands at 31 k-points) to 19 s (32 k-points, bands at 30 k-points) on 4 vCPUs (AMD EPYC), summing to 57 s.", "Together these used 22 vCPU-minutes."]}}